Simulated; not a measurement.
{"formula": "B0.625Ga0.375N", "space_group": "P6_3/mmc", "property": "random alloy", "of": {"alloy": "B1-xGaxN", "x": 0.375}, "method": {"name": "r²SCAN+rVV10 on a special quasirandom cell of 112 atoms, at 0 K and without the entropy of mixing; the gap is HSE06's without spin–orbit coupling, self-consistent on one k-point, plus what a dense mesh adds in the end members, and with degenerate band edges averaged", "program": "The DFT code, and icet 4.0 for the arrangement"}, "notes": ["The distances are means over each shared site's 3 nearest atoms in the structure that is given, and leave out any bond that the cell has formed since.", "The formation energy is relative to α-Ga, α-rhombohedral B and N₂ molecules.", "Our list of phases has no other structure of this formula, so none was compared."], "caution": "Some of these results are doubtful; see the notes after them.", "structure": {"cell": {"a": 2.711, "c": 6.423}, "sites": [[{"B": 0.625, "Ga": 0.375}, "2c", "1/3", "2/3", 0.25], ["N", "2d", "1/3", "2/3", 0.75]], "relaxed_in": "r²SCAN+rVV10", "starting_structure": "one between the relaxed BN and GaN, both begun in the structure of BN, which is a measured one from the Crystallography Open Database"}, "values": {"band_gap_eV": 4.16, "band_gap_with_spin_orbit_eV": 4.16, "gap_type": null, "bowing_at_this_x_eV": null, "end_members_gaps_in_this_structure_eV": {"BN": 5.52}, "mixing_energy_meV_per_atom": 215.5, "interaction_parameter_eV_per_shared_site": 1.839, "formation_energy_eV_per_atom": -0.84, "density_g_per_cm3": 3.82, "volume_Å3_per_atom": 10.2, "volume_above_vegards_law_percent": 3.0, "mean_lengths_of_the_given_structures_bonds_Å": {"B–N": 1.48, "Ga–N": 1.85}}, "ground_state": {"method": "r²SCAN+rVV10", "program": "dft", "energy_above_hull_meV_per_atom": 308}, "notes_on_the_results": {"notes": ["The cell didn't keep the structure that is given, since its atoms moved up to 1.1 Å from their sites, so its values are those of a distorted form.", "The valence top has only 9% of its weight at H and the conduction bottom has only 50% of its weight at Γ, unlike an end member's, so the gap counts as neither direct nor indirect. It may be narrower in a larger cell.", "The bowing has no value, since the end members' structures differ too much. Taken as they stand, the gaps would give 5.11 eV.", "That figure is of the gap from H to Γ, which is 6.56 eV in BN and 3.35 in GaN.", "In the form that it relaxes to, GaN has a gap of 2.74 eV.", "GaN keeps this space group, but differs much from BN in its atoms' places or its cell's shape, and the mixing energy and Vegard's law are taken from that form.", "By a learned potential, GaN would distort in this structure and gain 237 meV per atom. Its energy and volume leave that out, while the alloy's cell was free to distort, so the mixing energy may be too low, and the departure from Vegard's law may be the distortion's.", "Among measured and predicted phases the hull is of BN (P6_3/mmc) and GaN (P6_3mc), and lies 93 meV per atom below those end members.", "The structure is the supercell's average, in BN's symmetry, and the atoms lie up to 1.05 Å from its sites. A learned potential took the relaxation's first steps, and DFT finished it."], "on_the_method": {"known_error": "In our tests on crystals other than halides to which it gave 4 to 6 eV, HSE06 missed 14 measured band gaps by 0.4 eV on average, nearly always too narrow, and 28 edges of absorption by as much, either way."}}, "run_times": {"this_property": ["r²SCAN+rVV10 single point, 6 runs (4 atoms): from 3 s (224 k-points) to 5 s (192 k-points, spin-polarised) on 4 vCPUs, summing to 25 s.", "r²SCAN+rVV10 relaxation, 6 runs (4 atoms): from 5 s (180 k-points, 2 steps) to 31 s (324 k-points, 10 steps) on 4 vCPUs, summing to 65 s.", "r²SCAN+rVV10 relaxation (112 atoms, 2×2×2 k-mesh, 13 steps): 1.9 min on 16 vCPUs (AMD EPYC).", "r²SCAN+rVV10 single point with band energies, 7 runs (4 atoms): from 3 s (28 k-points, bands at 6 k-points) to 5 s (245 k-points, bands at 122 k-points) on 4 vCPUs, summing to 28 s.", "r²SCAN+rVV10 single point with band energies (112 atoms, 1 k-point, bands at 4 k-points): 19 s on 16 vCPUs (AMD EPYC).", "The learned potential PET-MAD, first guess at the structure, which DFT may not use (4 atoms): 23 s on 4 vCPUs (AMD EPYC).", "The learned potential PET-MAD, relaxations of the shaken end members, with the choice of their supercell (112 atoms): 3.3 min on 4 vCPUs (AMD EPYC).", "HSE06 single point with band energies, 4 runs (4 atoms, bands at 6 k-points): from 5 s (192 k-points) to 7 s (28 k-points) on 16 vCPUs (AMD EPYC), summing to 25 s.", "icet and the learned potential PET-MAD, search for a special quasirandom structure, and its relaxation to start DFT from (112 atoms): 2.9 min on 4 vCPUs (Intel Xeon).", "r²SCAN+rVV10+SOC single point with band energies, 2 runs (4 atoms, 28 k-points, bands at 6 k-points): 4 to 5 s each on 4 vCPUs (AMD EPYC).", "HSE06 single point with unfolded bands (112 atoms, 1 k-point, bands at 3 k-points): 10 min on 16 vCPUs (AMD EPYC).", "Together these used 4.0 vCPU-hours.", "Its runs, timed or not, include those on its pure end members."]}}